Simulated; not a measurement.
{"material": "Gd on BAs(001)", "family": "semiconductors under one contact", "design": {"semiconductor": "BAs", "face": "(001)", "contact": "Gd"}, "name": "Gd on BAs(001)", "semiconductor": "BAs", "semiconductor_face": "(001)", "contact": "Gd", "contact_structure": "hcp", "contact_space_group": "P6_3/mmc", "spin": "none, so any magnetic order is left out", "terminating_element": null, "segregated_element": null, "method": "Periodic cells of alternating semiconductor and contact, each with two interfaces and its own orientation of the contact, which takes the strain. The learned potential PET-MAD chose each cell's endings and arrangement. Our DFT code then relaxed all but the semiconductor's middle in r²SCAN (PAW, 480 eV). A barrier joins r²SCAN's Fermi level to the bulk's HSE06 band edges through the electrostatic potential in that middle, with spin–orbit coupling in the valence edge. It and the interface energy are means of the cell's two interfaces. The interface energy is against the bulk semiconductor and the strained contact, whose strain energy is the learned potential's, at the chemical potentials given, which are in the middle of any range that is left free, and against the pure element for any added atoms. That with no reservoir has each cell at the potentials that favour it least, of those that the two crystals allow. A relaxation has settled once its forces are under 0.12 eV/Å and the next step promises under 0.03 eV, or once they are under 0.35 eV/Å and two steps have gained under 0.03 eV.", "check_against_measurements": {"summary": "The calculated electron barriers were compared with 84 published values, for cleanly laid metals and a few silicides on 16 semiconductors, and their difference between two semiconductors under one contact was 0.42 eV off (root mean square), or 0.38 eV without two partly finished cases. Diamond, SiC, GaN and ZnO were then set aside, as their barriers had been 0.6 to 1.2 eV off in separate checks of changing the contact, and on the other eleven it was 0.30 eV off, against 0.58 eV for predicting none, with barriers that were 0.16 eV too low on average, and nearly 0.4 eV on ZnS, ZnTe and CdTe. The difference between two contacts on one III–V crystal was worse than predicting none, and so was that between two nitrides or other such compounds on Si or Ge. On Ge, counting a later comparison, six of the seven contacts that were calculated under 0.35 eV measure 0.49 to 0.60. The ordered alloys, InAs, GaSb, AlSb, AlP, BP, BAs, BeTe, CdSe, the polar faces of CdS, compound contacts on any of these but Si and Ge, hole barriers, interface energies and the effect of changing the face are unchecked.", "properties": {"electron barrier": {"bar": "missed, with an error in a change of 0.42 eV, against a bar of 0.40 and 1.50 for predicting no change, once two partly finished cases are counted", "least_change_taken_as_resolved": "0.45 eV"}}, "failed": {"a barrier's change between two contacts on one III–V crystal": "an error in a change of 0.22 eV, against a bar of 0.40 and 0.17 for predicting no change", "a barrier's change between two nitrides or other such compounds on Si or Ge": "an error in a change of 0.36 eV, against a bar of 0.40 and 0.26 for predicting no change"}}, "known_limit": "Where our DFT code holds a lanthanide's 4f shell in the core, it uses pslibrary's PAW files with an added f projector. That projector was set by agreement with VASP, so a repeat in VASP isn't wholly independent.", "notes": ["arsenic's chemical potential is against its layers as r²SCAN relaxed them, which lie much further apart than in grey arsenic", "the 4f electrons of Gd are held in the core, as for a trivalent atom", "every interface is clean and at 0 K; the search lets the outer 3 to 4 Å of each crystal mix, which for a reactive metal can take up most or all of the contact, as that may be only 11 Å thick", "the search is short and can miss the lowest arrangement, and the barriers have no image lowering or band bending", "the k-mesh is shifted to leave out the zone's centre, so states at a band's very edge aren't sampled; a negative barrier means that the Fermi level lies in the band, and its size is rough", "VASP supplied the band edges' small steps from the k-mesh to the true extrema, and the spin–orbit shift", "the learned potential was given Y in place of Gd"], "caution": "Some of these results are doubtful; see the notes after them.", "electron_barrier_eV": 1.18, "hole_barrier_eV": 0.58, "hse06_band_gap_eV": 1.76, "interface_energy_J_per_m2": -2.1, "interface_energy_with_no_reservoir_J_per_m2": -1.99, "values_are": "means over the cells", "cells_without_a_result": 0, "barrier_standard_error_eV": 0.19, "barrier_standard_error_is": "from the difference between a cell's two interfaces", "chemical_potentials_against_the_elements_eV": {"B": -0.1, "As": -0.1, "Gd": 0.0}, "cells": [{"contact_face": "(10-11)", "contact_strains_percent": [0.9, -4.8], "area_angstrom2": 68.7, "formula": "As63B54Gd29", "electron_barrier_eV": 1.18, "hole_barrier_eV": 0.58, "interface_energy_J_per_m2": -2.1, "rough_electron_barriers_at_the_semiconductors_upper_and_lower_faces_from_the_field_in_its_middle_eV": [0.98, 1.37], "k_mesh": [4, 4, 1], "largest_force_eV_per_angstrom": 0.056, "relaxation_settled": true, "thickest_mixed_layer_angstrom": 4.2, "contact_atoms": 29, "contact_atoms_over_3.6_angstrom_from_the_semiconductors": 3, "structure_from_the_learned_potential": {"lattice_angstrom": [[-6.769, 0.0, 0.0], [-3.384, -10.154, 0.0], [1.209, -2.263, 38.334]], "species": ["Gd", "Gd", "Gd", "Gd", "As", "Gd", "As", "Gd", "As", "Gd", "Gd", "Gd", "Gd", "Gd", "As", "As", "Gd", "As", "As", "B", "B", "B", "B", "B", "B", "As", "As", "As", "As", "As", "As", "B", "B", "B", "B", "B", "B", "As", "As", "As", "As", "As", "As", "B", "B", "B", "B", "B", "B", "As", "As", "As", "As", "As", "As", "B", "B", "B", "B", "B", "B", "As", "As", "As", "As", "As", "As", "B", "B", "B", "B", "B", "B", "As", "As", "As", "As", "As", "As", "B", "B", "B", "B", "B", "B", "As", "As", "As", "As", "As", "As", "B", "B", "B", "B", "B", "B", "As", "As", "As", "As", "As", "As", "B", "B", "B", "B", "B", "B", "As", "As", "As", "As", "As", "As", "B", "B", "B", "B", "B", "B", "As", "As", "As", "As", "As", "As", "Gd", "Gd", "Gd", "Gd", "Gd", "As", "Gd", "Gd", "Gd", "As", "Gd", "Gd", "Gd", "Gd", "Gd", "Gd", "Gd", "Gd", "Gd"], "cartesian_positions_angstrom": [[-8.963, -8.808, -17.645], [-4.357, -2.507, -17.461], [-3.459, -5.74, -17.485], [-7.224, -1.391, -16.245], [-4.035, -0.169, -15.924], [-6.84, -5.156, -16.029], [-2.313, -3.556, -15.754], [-5.444, -8.198, -15.772], [-4.169, -9.994, -13.993], [-8.571, -8.472, -13.864], [-3.018, -1.589, -13.648], [-3.851, -5.148, -13.894], [-7.052, -5.61, -12.073], [-6.461, -1.245, -11.882], [-2.86, -6.78, -11.872], [-7.439, -9.97, -11.75], [-5.08, -8.474, -11.743], [-1.753, -3.286, -11.524], [-4.94, -3.561, -11.579], [-6.748, -3.402, -10.289], [-3.364, -3.395, -10.204], [-5.926, -6.766, -10.084], [-4.265, -10.15, -10.03], [-4.06, -6.736, -10.021], [-2.724, -0.02, -9.983], [-6.68, -5.097, -9.025], [-3.358, -1.706, -8.983], [-6.846, -1.685, -8.99], [-3.413, -5.073, -8.983], [-6.626, -8.422, -8.957], [-3.522, -8.476, -8.973], [-8.463, -8.457, -7.905], [-8.442, -5.136, -7.849], [-5.091, -1.638, -7.833], [-5.045, -5.001, -7.731], [-1.727, -1.773, -7.727], [-5.07, -8.447, -7.62], [-8.462, -10.124, -6.63], [-8.456, -6.792, -6.628], [-1.683, -3.447, -6.581], [-5.086, -3.33, -6.579], [-1.692, -0.032, -6.539], [-5.073, -6.724, -6.531], [-6.779, -6.765, -5.38], [-6.77, -3.385, -5.377], [-3.369, -6.756, -5.382], [-3.384, -3.386, -5.388], [-3.395, -0.006, -5.385], [-6.758, -0.001, -5.384], [-6.773, -5.075, -4.185], [-6.765, -1.69, -4.186], [-3.381, -5.071, -4.186], [-3.387, -1.695, -4.189], [-6.773, -8.463, -4.191], [-3.379, -8.457, -4.191], [-5.077, -8.461, -2.992], [-5.077, -5.077, -2.992], [-8.461, -8.461, -2.992], [-8.461, -5.077, -2.992], [-1.692, -1.692, -2.992], [-5.077, -1.692, -2.992], [-5.077, -6.769, -1.795], [-5.077, -3.384, -1.795], [-8.461, -6.769, -1.795], [-1.692, -3.384, -1.795], [-5.077, -10.154, -1.795], [-8.461, -10.154, -1.795], [-6.769, 0.0, -0.598], [-3.384, -6.769, -0.598], [-3.384, 0.0, -0.598], [-6.769, -6.769, -0.598], [-6.769, -3.384, -0.598], [-3.384, -3.384, -0.598], [-3.384, -8.461, 0.598], [-3.384, -5.077, 0.598], [-6.769, -8.461, 0.598], [-6.769, -5.077, 0.598], [-6.769, -1.692, 0.598], [-3.384, -1.692, 0.598], [-5.077, -1.692, 1.795], [-8.461, -8.461, 1.795], [-1.692, -1.692, 1.795], [-5.077, -8.461, 1.795], [-5.077, -5.077, 1.795], [-8.461, -5.077, 1.795], [-5.077, 0.0, 2.992], [-8.461, -6.769, 2.992], [-1.692, 0.0, 2.992], [-5.077, -6.769, 2.992], [-5.077, -3.384, 2.992], [-1.692, -3.384, 2.992], [-3.385, -3.381, 4.182], [-3.385, -0.007, 4.188], [-6.77, -3.386, 4.184], [-6.77, -0.008, 4.187], [-3.385, -6.767, 4.187], [-6.77, -6.768, 4.189], [-3.386, -1.701, 5.395], [-6.77, -8.468, 5.375], [-6.769, -1.705, 5.391], [-3.383, -8.468, 5.372], [-3.383, -5.062, 5.377], [-6.767, -5.067, 5.386], [-5.075, -8.454, 6.562], [-8.464, -8.482, 6.571], [-1.698, -5.073, 6.576], [-5.069, -5.057, 6.581], [-1.691, -1.705, 6.591], [-5.082, -1.704, 6.6], [-8.477, -6.782, 7.724], [-5.074, -10.143, 7.743], [-5.067, -6.75, 7.735], [-5.089, -0.019, 7.784], [-1.692, -3.399, 7.797], [-5.071, -3.383, 7.822], [-6.772, -6.759, 8.884], [-3.388, -6.78, 8.942], [-3.377, -0.008, 8.948], [-3.406, -10.15, 8.985], [-6.766, -3.395, 9.04], [-3.379, -3.398, 9.049], [-6.75, -8.422, 10.061], [-3.449, -8.439, 10.186], [-6.891, -5.168, 10.199], [-3.256, -5.164, 10.217], [-6.941, -1.656, 10.232], [-3.188, -1.651, 10.235], [-5.077, -3.398, 11.551], [-8.35, -9.957, 11.697], [-5.246, -7.088, 11.94], [-8.441, -5.245, 12.643], [-1.592, -1.516, 12.832], [-6.369, -9.384, 13.856], [-3.552, -8.516, 14.605], [-4.645, -4.734, 14.799], [-5.202, -1.336, 14.822], [-2.235, -6.098, 15.22], [-6.704, -7.436, 15.991], [-1.078, -3.723, 16.169], [-2.227, -0.599, 16.447], [-9.088, -9.831, 17.766], [-3.412, -6.442, 17.759], [-4.601, -3.046, 17.935], [-5.538, -8.856, 19.211], [-6.747, -5.612, 19.336], [-1.104, -2.108, 19.483]]}, "structure_relaxed_in_r2scan": {"lattice_angstrom": [[-6.769, 0.0, 0.0], [-3.384, -10.154, 0.0], [1.231, -2.187, 38.368]], "species": ["Gd", "Gd", "Gd", "Gd", "As", "Gd", "As", "Gd", "As", "Gd", "Gd", "Gd", "Gd", "Gd", "As", "As", "Gd", "As", "As", "B", "B", "B", "B", "B", "B", "As", "As", "As", "As", "As", "As", "B", "B", "B", "B", "B", "B", "As", "As", "As", "As", "As", "As", "B", "B", "B", "B", "B", "B", "As", "As", "As", "As", "As", "As", "B", "B", "B", "B", "B", "B", "As", "As", "As", "As", "As", "As", "B", "B", "B", "B", "B", "B", "As", "As", "As", "As", "As", "As", "B", "B", "B", "B", "B", "B", "As", "As", "As", "As", "As", "As", "B", "B", "B", "B", "B", "B", "As", "As", "As", "As", "As", "As", "B", "B", "B", "B", "B", "B", "As", "As", "As", "As", "As", "As", "B", "B", "B", "B", "B", "B", "As", "As", "As", "As", "As", "As", "Gd", "Gd", "Gd", "Gd", "Gd", "As", "Gd", "Gd", "Gd", "As", "Gd", "Gd", "Gd", "Gd", "Gd", "Gd", "Gd", "Gd", "Gd"], "cartesian_positions_angstrom": [[-9.005, -8.892, -17.855], [-4.227, -2.494, -17.61], [-3.311, -5.746, -17.526], [-6.985, -1.373, -16.294], [-4.111, -0.159, -15.964], [-6.731, -5.194, -16.024], [-2.158, -3.505, -15.903], [-5.383, -8.293, -15.931], [-4.193, -10.036, -14.028], [-8.579, -8.454, -13.965], [-3.036, -1.6, -13.724], [-3.735, -5.092, -13.94], [-6.998, -5.636, -12.067], [-6.484, -1.227, -11.867], [-2.895, -6.777, -11.902], [-7.425, -9.945, -11.81], [-5.074, -8.486, -11.781], [-1.794, -3.312, -11.553], [-4.899, -3.548, -11.602], [-6.754, -3.407, -10.33], [-3.37, -3.4, -10.195], [-5.913, -6.77, -10.061], [-4.306, -10.147, -10.027], [-4.084, -6.752, -10.014], [-2.742, 0.001, -9.982], [-6.676, -5.088, -9.029], [-3.367, -1.698, -8.993], [-6.87, -1.687, -9.0], [-3.424, -5.083, -8.987], [-6.647, -8.418, -8.943], [-3.535, -8.49, -8.959], [-8.474, -8.458, -7.888], [-8.446, -5.124, -7.854], [-5.1, -1.646, -7.839], [-5.056, -5.0, -7.733], [-1.735, -1.768, -7.731], [-5.085, -8.452, -7.622], [-8.465, -10.13, -6.63], [-8.466, -6.787, -6.631], [-1.692, -3.441, -6.583], [-5.088, -3.331, -6.58], [-1.695, -0.031, -6.539], [-5.084, -6.729, -6.536], [-6.787, -6.762, -5.383], [-6.774, -3.385, -5.379], [-3.377, -6.753, -5.385], [-3.389, -3.385, -5.385], [-3.399, -0.01, -5.384], [-6.759, -0.004, -5.384], [-6.776, -5.076, -4.185], [-6.766, -1.692, -4.187], [-3.384, -5.072, -4.186], [-3.387, -1.696, -4.188], [-6.775, -8.462, -4.194], [-3.381, -8.457, -4.195], [-5.077, -8.461, -2.992], [-5.077, -5.077, -2.992], [-8.461, -8.461, -2.992], [-8.461, -5.077, -2.992], [-1.692, -1.692, -2.992], [-5.077, -1.692, -2.992], [-5.077, -6.769, -1.795], [-5.077, -3.384, -1.795], [-8.461, -6.769, -1.795], [-1.692, -3.384, -1.795], [-5.077, -10.154, -1.795], [-8.461, -10.154, -1.795], [-6.769, 0.0, -0.598], [-3.384, -6.769, -0.598], [-3.384, 0.0, -0.598], [-6.769, -6.769, -0.598], [-6.769, -3.384, -0.598], [-3.384, -3.384, -0.598], [-3.384, -8.461, 0.598], [-3.384, -5.077, 0.598], [-6.769, -8.461, 0.598], [-6.769, -5.077, 0.598], [-6.769, -1.692, 0.598], [-3.384, -1.692, 0.598], [-5.077, -1.692, 1.795], [-8.461, -8.461, 1.795], [-1.692, -1.692, 1.795], [-5.077, -8.461, 1.795], [-5.077, -5.077, 1.795], [-8.461, -5.077, 1.795], [-5.077, 0.0, 2.992], [-8.461, -6.769, 2.992], [-1.692, 0.0, 2.992], [-5.077, -6.769, 2.992], [-5.077, -3.384, 2.992], [-1.692, -3.384, 2.992], [-3.385, -3.379, 4.187], [-3.384, -0.004, 4.193], [-6.771, -3.385, 4.188], [-6.771, -0.007, 4.19], [-3.384, -6.766, 4.191], [-6.77, -6.767, 4.194], [-3.387, -1.697, 5.4], [-6.774, -8.467, 5.385], [-6.772, -1.703, 5.395], [-3.387, -8.468, 5.378], [-3.386, -5.062, 5.381], [-6.769, -5.066, 5.391], [-5.077, -8.461, 6.573], [-8.472, -8.474, 6.578], [-1.7, -5.064, 6.585], [-5.07, -5.06, 6.582], [-1.692, -1.701, 6.609], [-5.085, -1.702, 6.596], [-8.48, -6.766, 7.739], [-5.08, -10.149, 7.78], [-5.068, -6.759, 7.744], [-5.097, -0.016, 7.788], [-1.693, -3.393, 7.829], [-5.071, -3.381, 7.819], [-6.779, -6.759, 8.892], [-3.386, -6.769, 8.962], [-3.393, -0.013, 8.967], [-3.41, -10.151, 9.013], [-6.758, -3.388, 9.041], [-3.381, -3.389, 9.062], [-6.787, -8.427, 10.058], [-3.44, -8.433, 10.195], [-6.848, -5.155, 10.185], [-3.294, -5.14, 10.227], [-6.89, -1.668, 10.252], [-3.246, -1.655, 10.257], [-5.127, -3.384, 11.574], [-8.348, -10.008, 11.664], [-5.23, -7.072, 11.827], [-8.459, -5.384, 12.529], [-1.638, -1.582, 12.765], [-6.392, -9.361, 13.795], [-3.518, -8.487, 14.496], [-4.531, -4.665, 14.814], [-5.288, -1.336, 14.866], [-2.137, -6.098, 15.202], [-6.616, -7.432, 15.968], [-1.021, -3.682, 16.111], [-2.277, -0.576, 16.418], [-9.152, -9.817, 17.732], [-3.38, -6.472, 17.714], [-4.569, -3.072, 17.883], [-5.526, -8.84, 19.176], [-6.635, -5.576, 19.345], [-1.009, -2.081, 19.43]]}}], "notes_on_the_results": {"notes": ["in cell 1 the two interfaces together are rich in the semiconductor's anions, as the search could choose among a face's endings and add atoms; a real contact with fewer to draw on could have another barrier", "in its cell the two crystals have mixed, so the interface isn't abrupt: the barrier there is that of the mixed layer found, and not of the contact's own crystal and face, and the interface energy includes the heat of that reaction, as far as this thin cell and short search let it go", "the search could add or remove atoms at the chemical potentials given, as if from a reservoir, and the interface energy includes what that gained; had the two crystals been their only source, with pure elements left over, the same cells would give −1.99 J/m², or less if those elements reacted in turn", "in cell 1 the thin contact has sheared, changed its structure or lost its order, as most atoms in its middle have left its crystal's sites, and the interface energy includes what that gained"]}, "run_times": ["structure search with the learned potential PET-MAD (146 atoms): 622 s on 16 vCPUs (AMD EPYC).", "r²SCAN relaxation in our DFT code (146 atoms): 578 s on 16 vCPUs (AMD EPYC).", "r²SCAN single point in our DFT code (146 atoms): 816 s on 16 vCPUs (AMD EPYC)."]}